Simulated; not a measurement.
{"formula": "CaYIn4O8", "space_group": "R3m", "property": "optical response and colour of a metal", "method": {"name": "r²SCAN", "program": "dft", "known_error": "In our tests on 21 metals, its reflectance near 633 nm missed the measured one by 4 percentage points in the median, but by 19 to 28 in copper, TiN and AuAl₂, and in an earlier test by 38 in VN."}, "notes": ["The spectrum is that of independent particles, without local fields or spin–orbit coupling. The free electrons' damping isn't calculated, but taken as 0.1 eV. The transitions between bands are smeared by 0.1 eV, and their lifetimes, which would smooth peaks and dips, are left out.", "A reflectance is a flat surface's at normal incidence, and the colour is that of its mirror reflection in daylight. They and ε are means over polarisations. The film is free-standing and has that mean ε, and the sunlight is AM1.5G. The sphere is far smaller than the wavelength, and a value for a range is a mean over photon energy. The dip is the lowest clear local minimum from 390 to 750 nm, and its place is only rough.", "The lowest plasmon is taken as the first energy at which ε₁ rises through zero with an ε₂ under 2, or under 5 if that zero is sharp. The strongest peak of energy loss can lie far higher."], "values": {"unscreened_plasma_energy_of_free_electrons_eV": 2.44, "least_unscreened_plasma_energy_over_polarisations_eV": 2.25, "polarisation_of_plasmon_and_onset": "along c", "lowest_plasmon_eV": 1.2, "interband_onset_eV": 1.3, "width_of_clear_window_above_plasmon_eV": 0.1, "reflectance_percent": {"450 nm": 7, "550 nm": 3, "633 nm": 7, "650 nm": 9}, "permittivity_at_633_nm": {"ε1": 1.1, "ε2": 1.4}, "dip_in_reflectance": {"wavelength_nm": 570, "reflectance_percent": 3}, "interband_ε2": {"0.5 eV": 0.0, "0.75 eV": 0.0, "1 eV": 0.03, "1.25 eV": 0.38, "1.5 eV": 3.5, "2 eV": 1.1, "3 eV": 0.34, "5 eV": 0.88}, "colour_CIELAB": {"L*": 25, "a*": 12, "b*": -13, "C*": 18}, "sunlight_absorbed_by_an_opaque_piece_percent": 80, "daylight_through_a_10_nm_film_percent": 93, "width_of_hyperbolic_range_eV": 0.1, "absorption_of_a_small_sphere_in_water_um2_per_um3": {"400 to 700 nm": 5.3, "700 to 1350 nm": 12}, "mean_interband_ε2_from_800_to_2500_nm": 0.7}, "structure": {"cell": {"a": 6.575, "c": 16.416}, "sites": [["Ca", "3a", 0, 0, 0], ["Y", "3a", 0, 0, 0.3739], ["In", "3a", 0, 0, 0.7499], ["In", "9b", 0.1653, 0.8347, 0.209], ["O", "3a", 0, 0, 0.1401], ["O", "3a", 0, 0, 0.6121], ["O", "9b", 0.1551, 0.8449, 0.4649], ["O", "9b", 0.1835, 0.8165, 0.9519]], "relaxed_in": "r²SCAN", "starting_structure": "a calculated one from the Alexandria database"}, "ground_state": {"method": "r²SCAN", "program": "dft", "energy_above_hull_meV_per_atom": 99, "magnetic_order": "none"}, "notes_on_the_results": {"notes": ["The free electrons' plasma energy is 2.44 eV (2.3 across c and 2.8 along c). The plasmon is given for light polarised along c, where the crystal conducts best. With the transitions between bands, the lowest plasmon lies at 1.20 eV, where that polarisation's ε₁ rises through zero and ε₂, with the free electrons' part, is 1.0. By axis, the lowest plasmons are: 0.97 eV across c and 1.20 eV along c.", "Up to 8 eV, the mean ε₂ of the transitions between bands has local peaks of 3.2 at 1.6 eV, 1.4 at 4.2 eV and 3.3 at 5.5 eV. For light polarised along c, the ε₂ of the transitions between bands first reaches 1 at 1.30 eV. It stays under 1 from the plasmon up to 1.30 eV, which is a clear window of 0.10 eV, less than the transitions are smeared by.", "At 633 nm, depending on the polarisation, it reflects 8% across c and 5% along c, a contrast of 3 points.", "Between 0.5 and 5 eV, a small sphere of it in water absorbs with its most prominent peak at 0.77 eV, where its cross-section for each volume is 51 μm² per μm³ and ε is −3.4 + 1.1i for the polarisation that absorbs most. The sphere's plasmon needs ε₁ near −3.5 and a small ε₂.", "From 1.02 eV to 1.12 eV the crystal is hyperbolic: ε₁ is negative for one polarisation and positive for another, and in both larger in size than ε₂. The loss matters least at 1.05 eV, where ε is 0.93 + 0.43i across c and −1.9 + 0.83i along c. Its lower end is set by the positive ε₁, and just beyond it ε is 0.46 + 0.49i across c. Its upper end is set by the negative ε₁, and just beyond it ε is −0.80 + 0.91i along c.", "The remaining notes are on the crystal's structure and ground state.", "The ground state's Fermi level lies about 2.1 eV above a gap of about 1.5 eV, with 1 electron between them for every 14 atoms, and about 0.5 eV below a gap of about 0.5 eV, with 1 hole between them for every 14 atoms."]}, "run_times": {"this_property": ["r²SCAN single point with independent-particle optics (14 atoms, 7×7×7 k-mesh, 134 bands, k·p interpolation between the k-points): 2.5 min on 4 vCPUs (Intel Xeon)."]}}